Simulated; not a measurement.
{"formula": "Sc5Ti3N8", "space_group": "R-3m", "property": "Raman spectrum", "method": {"name": "harmonic modes at Γ, from force constants by perturbation theory in r²SCAN", "program": "The DFT code, with our own scripts for the modes and their symmetries", "known_error": "In our tests on 8 metals, half of 23 measured Raman lines were met within 2.1%, but three were 13 to 15% off."}, "notes": ["Only a few kinds of bond are examined in naming a mode's motion, so it may also stretch others.", "The lines' areas aren't calculated.", "The k-points can move a metal's low modes far: in our tests a denser mesh raised one by half in one metal, and made a large imaginary one real in another."], "caution": "Some of these results are doubtful; see the notes after them.", "structure": {"cell": {"a": 6.193, "c": 15.229}, "sites": [["Sc", "3a", 0, 0, 0], ["Sc", "3b", 0, 0, 0.5], ["Sc", "9d", 0.5, 0, 0.5], ["Ti", "9e", 0.5, 0, 0], ["N", "6c", 0, 0, 0.2545], ["N", "18h", 0.1632, 0.8368, 0.5868]], "relaxed_in": "r²SCAN", "starting_structure": "a calculated one from the Alexandria database"}, "values": {"lines_allowed_by_symmetry": 7, "strongest_line_cm-1": null, "strongest_line_percent_of_area": null, "strongest_line_efficiency_1e-9_per_cm_per_sr": null, "total_efficiency_1e-9_per_cm_per_sr": null, "lines": [{"frequency_cm-1": 473, "symmetry": "Eg", "kinetic_energy_and_motion": "N 100%"}, {"frequency_cm-1": 487, "symmetry": "Eg", "kinetic_energy_and_motion": "N 100%; stretches Ti–N and Sc–N"}, {"frequency_cm-1": 494, "symmetry": "A1g", "kinetic_energy_and_motion": "N 100%; stretches Sc–N and Ti–N"}, {"frequency_cm-1": 549, "symmetry": "Eg", "kinetic_energy_and_motion": "N 100%; stretches Sc–N"}, {"frequency_cm-1": 613, "symmetry": "Eg", "kinetic_energy_and_motion": "N 100%; stretches Ti–N and Sc–N"}, {"frequency_cm-1": 626, "symmetry": "A1g", "kinetic_energy_and_motion": "N 100%; stretches Sc–N and Ti–N"}, {"frequency_cm-1": 686, "symmetry": "A1g", "kinetic_energy_and_motion": "N 100%; stretches Sc–N"}], "optical_modes_by_where_symmetry_allows_them": {"Raman": "3A1g + 4Eg", "infrared": "8A2u + 11Eu", "neither Raman nor infrared": "3A1u + A2g"}}, "ground_state": {"method": "r²SCAN", "program": "dft", "energy_above_hull_meV_per_atom": 4, "magnetic_order": "none"}, "notes_on_the_results": {"notes": ["In r²SCAN the crystal has no gap, so any laser would be in resonance.", "A separate calculation of its harmonic spectrum, by frozen waves, found no imaginary mode at its own wavevectors."]}, "run_times": {"this_property": ["r²SCAN DFPT Γ-point phonons with their ground state (16 atoms, 8×8×8 k-mesh): 43 min on 16 vCPUs (Intel Xeon)."]}}